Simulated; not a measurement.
{"formula": "BaCu3O4", "space_group": "Cmmm", "property": "relaxed structure and formation energy", "method": {"name": "r²SCAN", "program": "dft", "known_error": "On oxides and halides in our tests, it missed measured formation enthalpies by 0.07 eV per atom and volumes by 1% on average. Its competing phases and elements may have used one too. Put on one zero, their energies agreed within 0.13 meV per atom in nine of ten, but about one magnetic run in fifty ended in another state."}, "notes": ["A learned potential took the relaxation's first steps, and DFT finished it. No distortion of lower symmetry was looked for, except any that an order of spins or orbitals brings, so the crystal may be unstable against one.", "The hull is built from a list of measured and predicted phases of these elements, in the same method. Most of those were relaxed by a learned potential and then loosely by DFT, which in a few left the potential's cell as it was.", "In our tests the cohesive energies of 22 transition metals missed by 0.4 eV per atom on average, and a compound carries its elements' errors in proportion.", "A label such as Cu1 counts that element's sites, in the structure's order.", "The formation energy is relative to bcc Ba, fcc Cu and O₂ molecules.", "The relaxed crystal is itself among the listed phases, one from the Materials Project.", "Its gap is called direct or indirect in the zone of the magnetic cell, which is twice as large as the crystal's primitive cell and folds its bands.", "r²SCAN can choose the wrong magnetic order, or give one to a crystal that really has none."], "caution": "Some of these results are doubtful; see the notes after them.", "values": {"formation_energy_eV_per_atom": -1.306, "energy_above_hull_meV_per_atom": 11, "cohesive_energy_eV_per_atom": 4.44, "band_gap_eV": 0.58, "gap_is_direct": false, "least_direct_gap_eV": 1.06, "density_g_per_cm3": 5.45, "volume_Å3_per_atom": 14.94, "magnetic_order": "antiferromagnetic", "kind_of_order_is_decided_in_this_method": true, "net_moment_μB_per_formula_unit": 0.0, "dimensions_of_bonding": 3, "is_polar": false, "nearest_neighbours_Å": {"Cu–O": 1.91, "Ba–O": 2.81}, "neighbours": {"Ba": "8 O at 2.81 Å [distorted BaO₈ cube]", "Cu1": "4 O at 1.94 Å [CuO₄ square]", "Cu2": "4 O (2 at 1.91 and 2 at 1.93 Å) [CuO₄ square, angles 88 to 95°]", "O": "3 Cu (1 at 1.91, 1 at 1.93 and 1 at 1.94 Å) and 2 Ba at 2.81 Å"}, "shortest_distances_of_other_pairs_Å": {"Cu–Cu": 2.75, "Ba–Cu": 3.36, "Ba–Ba": 3.95}, "lowest_mixture_of_other_formulas": [{"formula": "CuO", "space_group": "C2/c", "share_of_atoms": 0.5, "formation_energy_eV_per_atom": -0.771, "structure_is_from": "the Materials Project"}, {"formula": "BaCuO2", "space_group": "Cmcm", "share_of_atoms": 0.5, "formation_energy_eV_per_atom": -1.864, "structure_is_from": "the Materials Project"}], "energy_above_that_mixture_meV_per_atom": 11}, "measured": ["Measured: volume 14.97 Å³/atom (diffraction).", "Measured: volume 14.80 Å³/atom (diffraction)."], "structure": {"cell": {"a": 5.508, "b": 10.974, "c": 3.955}, "sites": [["Ba", "2a", 0, 0, 0], ["Cu", "2c", 0.5, 0, 0.5], ["Cu", "4j", 0, 0.2472, 0.5], ["O", "8q", 0.2425, 0.3721, 0.5]], "relaxed_in": "r²SCAN", "before_relaxation": {"source": "a calculated one from the Materials Project", "space_group": "Cmmm", "cell": {"a": 5.517, "b": 10.989, "c": 3.987}, "sites": [["Ba", "2a", 0, 0, 0], ["Cu", "2c", 0.5, 0, 0.5], ["Cu", "4j", 0, 0.2472, 0.5], ["O", "8q", 0.2423, 0.3721, 0.5]]}}, "notes_on_the_results": {"notes": ["Through its 8 O, Ba shares faces with 2 Ba, edges with 8 Cu, and corners with 8 Cu. Through its 4 O, Cu1 shares edges with 4 Ba and 2 Cu, and corners with 4 Cu (Cu–O–Cu 176°). Through its 4 O, Cu2 shares edges with 2 Ba and 3 Cu, and corners with 4 Ba and 2 Cu (Cu–O–Cu 176°).", "Learned potentials relaxed some other structures of this formula and put them higher, and DFT didn't calculate them, so one may still be lower.", "Without a U, the gap in r²SCAN of a compound with moments on an open d shell can be several times too narrow."]}, "run_times": {"relaxation_and_ground_state": ["r²SCAN single point, 4 runs (spin-polarised): from 16 s (8 atoms, 96 k-points) to 44 s (16 atoms, 80 k-points, light settings) on 4 vCPUs (AMD EPYC), summing to 1.9 min.", "r²SCAN relaxation (8 atoms, 160 k-points, spin-polarised, 5 steps): 10 s on 16 vCPUs (AMD EPYC).", "r²SCAN single point, 14 runs: from 11 s (8 atoms, 160 k-points, light settings) to 25 s (8 atoms, 320 k-points, spin-polarised) on 4 vCPUs (AMD EPYC), summing to 4.2 min.", "r²SCAN single point, 5 runs (16 atoms, spin-polarised): from 7 s (96 k-points, light settings) to 12 s (180 k-points) on 16 vCPUs (AMD EPYC), summing to 47 s.", "r²SCAN single point with band energies, 3 runs (16 atoms, 180 k-points, spin-polarised): from 15 s (bands at 30 k-points) to 23 s (bands at 70 k-points) on 16 vCPUs (AMD EPYC), summing to 60 s.", "Together these used 56 vCPU-minutes."]}}